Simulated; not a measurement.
{"formula": "NiRu4Ir5", "space_group": "P4/mmm", "property": "Bader charges", "method": {"name": "r²SCAN, with Bader's analysis of the density", "program": "our DFT code", "known_error": "In our tests on over 100 crystals, our DFT code's and VASP's mean charges of an element differed by 0.01 e in the median, and by about 0.3 e at most, in perchlorates, where our DFT code's match a calculation with all the electrons."}, "notes": ["A Bader charge is not an oxidation state: in a salt it's usually smaller, and in an alloy it also counts how the atoms share the space.", "Our own script averages the atoms' charges, and gives any maximum of the density on a bond between two like atoms of a non-metal or metalloid to those atoms.", "Electrons between the atoms, as in an electride, count as an atom's unless the density has a maximum there.", "The values leave out spin–orbit coupling."], "caution": "The crystal's structure or ground state is in some doubt; see the notes after the results.", "structure": {"cell": {"a": 2.69, "c": 18.771}, "sites": [["Ni", "1a", 0, 0, 0], ["Ru", "2g", 0, 0, 0.1932], ["Ru", "2g", 0, 0, 0.398], ["Ir", "1d", 0.5, 0.5, 0.5], ["Ir", "2h", 0.5, 0.5, 0.0952], ["Ir", "2h", 0.5, 0.5, 0.2969]], "relaxed_in": "r²SCAN", "starting_structure": "a calculated one from the Alexandria database"}, "values": {"mean_charges_e": {"Ni": 0.26, "Ru": 0.28, "Ir": -0.27}, "mean_basin_volumes_Å3": {"Ni": 9.9, "Ru": 12.7, "Ir": 15.0}}, "ground_state": {"method": "r²SCAN", "program": "our DFT code", "energy_above_hull_meV_per_atom": 26, "magnetic_order": "ferromagnetic", "kind_of_order_is_decided_in_this_method": false}, "notes_on_the_results": {"notes": ["The remaining notes are on the crystal's structure and ground state.", "The magnetic order is undecided, since the lowest states are too close to rank with confidence. DFT often gives a metal weak moments that the real one lacks, so this one's may not be real."]}, "run_times": {"this_property": ["Our DFT code, r²SCAN single point with Bader charges (10 atoms, 676 k-points, spin-polarised): 45 s on 16 vCPUs (AMD EPYC)."]}}